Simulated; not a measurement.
{"material": "amorphous SiO₂/largely crystalline HfO₂ with an oxide layer of 50% Y and 50% Zr", "family": "dipole layers between amorphous silica and largely crystalline hafnia", "design": {"dopant": "Y", "codopant": "Zr", "share": 50}, "added_cations_1e14_per_cm2": {"Y": 3.63, "Zr": 3.63}, "method": "Learned potentials made this structure. NEP89 quenched the two films, and PET-MAD relaxed them, and then, with every mass set to 25 u, melted the middle of the stack at 5000 K, held it at 3200 K for 4.5 ps, cooled it to 1400 K in 9 ps and then to 100 K, and relaxed it. r²SCAN at 500 eV (PAW, Γ point, dipole correction) then relaxed it for up to 12 steps, towards 0.12 eV/Å. Atoms tagged 0 stayed where the potentials put them, and those tagged 2 moved as one body. The undoped stacks' and crystalline oxides' values were calculated beforehand in the DFT code, with the same PAW files. A threshold shift is the vacuum step of a blank, which is the same stack with a layer of HfO₂, less this stack's.", "check_against_measurements": "This method missed its check: for six elements, differences between mean shifts were 0.32 V off, where 0.25 was allowed and predicting no change gives 0.44. That supports a large change's direction, and not its size. The other quantities are unchecked. Measured with Y alone, in other stacks: −0.14 V for 0.1 nm of its oxide, and −0.22 V for 0.7 nm (Zheng et al., IEEE Transactions on Electron Devices, 2022). No measured shift was compared for Zr.", "limits": "There is no silicon channel, gate metal or fixed charge, and the layer was put at the interface by hand. The potentials have no explicit long-range electrostatics. PET-MAD's energies favour large dipoles more than r²SCAN's do, so it probably exaggerates differences between layers. The slab's free faces can set its gap. The melt's height is fixed by an assumed volume for each oxide, which the added thickness mostly repeats.", "note": "This is one small glass. Its step scatters from glass to glass by 0.6 to 1.2 V, depending on the layer, so only the mean of many is a prediction. A state's shares are as the DFT code divides it among the atoms, and another division would give other shares.", "zero_of_the_shifts": "The blank only adds HfO₂ to HfO₂, which should shift nothing, yet its vacuum step lies 0.26 ± 0.05 V from that of the stack with no layer, for an unknown cause. So the zero of these shifts is unsure by about that much, and those from the blank were mostly more negative than the measured ones.", "threshold_shift_of_all_cells_V": {"mean": -0.286, "standard_error": 0.068, "cells": 128, "mean_from_the_stack_with_no_layer": -0.021}, "r2SCAN": {"vacuum_step_hafnia_less_silica_eV": -0.722, "slab_gap_eV": 3.99, "highest_filled_state_shares": {"Si": 0.0, "O": 0.96, "Hf": 0.04, "Zr": 0.0, "Y": 0.0}, "lowest_empty_state_shares": {"Si": 0.0, "O": 0.38, "Hf": 0.57, "Zr": 0.04, "Y": 0.0}, "threshold_shift_V": -1.195, "largest_force_left_eV_per_angstrom": 0.095, "dopants": {"Y": {"effective_coordination_number": 5.24, "oxygen_bond_angstrom": 2.263, "share_of_its_oxygens_on_Si": 0.63, "share_of_its_oxygens_on_Hf": 0.37}, "Zr": {"effective_coordination_number": 5.09, "oxygen_bond_angstrom": 2.057, "share_of_its_oxygens_on_Si": 0.47, "share_of_its_oxygens_on_Hf": 0.58}}, "Si_O_Si_bridges": 40, "oxygens_on_one_Si": 17, "O_O_bonds": 0}, "structure_from_the_learned_potentials": {"cell_angstrom": [10.5, 10.5, 29.0], "elements": "Si Si O O Si O Si O O O O O Si O O O Si O O O O Si O O Si O O O O O Si O O O O O O Si O O Si O O O Si O O O O O O Si O Si O O O Si O Si Si O Si Si Si Si Si O Si O Si O O O O Hf O Hf O O Hf O O Hf Hf Hf O Hf Hf O Hf O O O O O O O O Hf Hf O O O Hf Hf O Hf O O O O O Hf O O Hf Hf O O O Hf O O O O O Hf O O O Hf Hf O O O O Hf Hf Hf O O O O O O Zr Zr Y Zr O O O Zr Y O Y O Y O O O O O O O", "tags": "1110110010101001010011110011100110001110111001110010000001111010000001102221222211111211211112222121222122122211211222111121112111222122112121211111111111111111111111", "positions_angstrom": [[9.218, 8.766, 11.119], [10.162, 4.869, 11.134], [9.299, 7.772, 9.873], [8.092, 8.083, 7.643], [0.127, 2.54, 8.971], [9.196, 7.964, 12.547], [3.524, 4.917, 7.668], [3.116, 3.634, 6.724], [2.41, 0.208, 10.486], [4.098, 6.416, 5.177], [4.424, 3.101, 11.548], [0.769, 2.7, 5.747], [0.89, 0.485, 11.045], [2.774, 8.664, 6.146], [2.64, 6.227, 7.309], [8.075, 9.899, 11.004], [5.498, 5.743, 5.809], [10.432, 3.668, 10.115], [1.29, 6.825, 5.221], [4.812, 10.078, 5.741], [2.262, 8.216, 9.767], [4.812, 3.537, 9.988], [0.651, 6.043, 10.845], [6.048, 1.074, 11.7], [6.309, 0.128, 5.935], [5.06, 5.32, 7.315], [5.86, 8.825, 12.169], [4.41, 6.669, 11.571], [3.652, 4.43, 9.247], [6.863, 2.955, 7.378], [2.055, 2.389, 6.704], [5.173, 2.23, 9.114], [4.665, 8.987, 10.074], [10.346, 6.828, 7.562], [1.585, 2.335, 8.262], [8.13, 5.674, 8.656], [8.781, 6.442, 15.311], [7.581, 0.956, 11.151], [3.776, 0.671, 12.953], [6.619, 6.899, 5.753], [9.078, 7.626, 16.64], [10.498, 1.172, 9.843], [6.615, 7.066, 10.273], [3.594, 10.123, 8.176], [2.75, 7.057, 5.916], [8.502, 5.334, 11.147], [6.17, 4.458, 10.264], [7.62, 1.567, 9.625], [6.418, 1.572, 5.176], [9.166, 7.465, 5.321], [7.127, 5.116, 18.212], [3.431, 10.082, 6.569], [10.021, 4.987, 5.81], [7.791, 7.989, 6.035], [2.642, 0.963, 6.205], [6.151, 4.342, 5.201], [6.517, 0.387, 7.52], [5.355, 7.849, 10.975], [0.159, 9.514, 11.291], [3.176, 9.504, 9.615], [4.866, 1.774, 12.54], [9.66, 3.036, 7.731], [7.288, 5.614, 10.042], [9.029, 7.041, 8.482], [10.364, 6.546, 5.951], [6.956, 3.012, 5.745], [6.589, 1.735, 8.405], [8.534, 3.008, 5.348], [9.867, 3.431, 6.156], [8.479, 1.796, 12.144], [6.235, 8.251, 13.604], [7.341, 9.453, 5.482], [5.996, 7.368, 23.818], [8.389, 9.116, 21.811], [3.189, 0.367, 23.766], [3.616, 3.469, 18.663], [5.667, 2.117, 22.007], [9.806, 0.363, 22.296], [5.996, 0.368, 23.819], [3.139, 9.118, 21.809], [3.296, 9.752, 14.23], [7.13, 10.36, 19.439], [1.844, 2.713, 19.071], [10.425, 2.062, 19.446], [7.705, 4.846, 16.285], [7.14, 9.116, 23.396], [9.818, 7.425, 20.205], [6.419, 1.821, 19.729], [4.554, 7.367, 22.292], [3.629, 3.411, 16.598], [8.675, 9.054, 19.7], [4.312, 5.455, 18.268], [4.871, 0.46, 20.226], [5.667, 5.616, 22.006], [3.138, 2.118, 21.809], [0.747, 0.364, 23.822], [3.138, 5.62, 21.81], [10.434, 1.154, 17.626], [8.437, 3.868, 23.77], [5.918, 5.775, 19.561], [1.892, 5.614, 23.397], [5.996, 3.868, 23.82], [0.417, 9.116, 22.009], [9.431, 0.861, 15.049], [7.141, 5.616, 23.397], [1.892, 2.115, 23.397], [7.468, 7.918, 16.834], [7.141, 2.116, 23.397], [0.746, 3.865, 23.825], [3.187, 3.867, 23.765], [1.668, 10.26, 15.307], [10.181, 8.479, 15.689], [8.388, 2.118, 21.812], [3.037, 7.407, 18.366], [1.728, 6.006, 18.961], [3.188, 7.367, 23.768], [9.804, 7.365, 22.297], [4.555, 3.868, 22.292], [4.838, 8.724, 17.869], [5.814, 5.33, 15.515], [2.942, 7.022, 16.464], [10.359, 5.775, 19.301], [0.416, 5.615, 22.01], [8.233, 2.182, 18.772], [9.289, 3.509, 16.03], [7.01, 7.693, 19.743], [0.416, 2.115, 22.012], [0.649, 9.838, 17.002], [5.177, 3.826, 20.124], [9.861, 0.259, 20.181], [0.748, 7.365, 23.821], [1.893, 9.114, 23.396], [9.804, 3.864, 22.298], [6.723, 6.721, 13.282], [8.437, 7.367, 23.771], [8.438, 0.366, 23.769], [5.098, 2.104, 18.224], [5.498, 9.114, 19.694], [4.556, 0.368, 22.294], [8.579, 1.736, 16.699], [5.667, 9.118, 22.006], [4.474, 0.189, 15.7], [8.388, 5.619, 21.812], [4.464, 7.341, 20.095], [7.23, 9.156, 14.453], [7.752, 4.354, 13.875], [5.192, 2.011, 16.06], [8.679, 6.025, 13.39], [2.25, 7.162, 11.588], [3.876, 5.388, 15.879], [5.265, 2.567, 13.928], [10.218, 4.593, 12.755], [0.701, 1.12, 12.53], [6.106, 9.265, 16.221], [10.478, 9.706, 13.783], [6.86, 0.543, 16.626], [5.458, 4.848, 13.198], [9.952, 3.941, 20.064], [9.542, 2.646, 13.699], [1.995, 8.65, 13.192], [1.882, 9.012, 18.235], [3.532, 5.228, 13.995], [4.863, 8.335, 14.554], [6.91, 2.971, 16.263], [9.545, 6.308, 17.575], [9.477, 8.913, 17.876]]}, "structure_after_r2SCAN": {"cell_angstrom": [10.5, 10.5, 29.0], "elements": "Si Si O O Si O Si O O O O O Si O O O Si O O O O Si O O Si O O O O O Si O O O O O O Si O O Si O O O Si O O O O O O Si O Si O O O Si O Si Si O Si Si Si Si Si O Si O Si O O O O Hf O Hf O O Hf O O Hf Hf Hf O Hf Hf O Hf O O O O O O O O Hf Hf O O O Hf Hf O Hf O O O O O Hf O O Hf Hf O O O Hf O O O O O Hf O O O Hf Hf O O O O Hf Hf Hf O O O O O O Zr Zr Y Zr O O O Zr Y O Y O Y O O O O O O O", "tags": "1110110010101001010011110011100110001110111001110010000001111010000001102221222211111211211112222121222122122211211222111121112111222122112121211111111111111111111111", "positions_angstrom": [[9.29, 8.734, 11.139], [10.159, 4.804, 11.013], [9.273, 7.786, 9.866], [8.092, 8.083, 7.643], [0.11, 2.455, 8.944], [9.359, 7.864, 12.522], [3.524, 4.917, 7.668], [3.116, 3.634, 6.724], [2.454, 0.191, 10.467], [4.098, 6.416, 5.177], [4.486, 2.968, 11.546], [0.769, 2.7, 5.747], [0.922, 0.432, 10.968], [2.774, 8.664, 6.146], [2.64, 6.227, 7.309], [8.168, 9.882, 11.11], [5.498, 5.743, 5.809], [10.374, 3.469, 10.172], [1.29, 6.825, 5.221], [4.812, 10.078, 5.741], [2.224, 8.236, 9.613], [4.812, 3.492, 9.996], [0.598, 5.937, 10.49], [6.072, 0.894, 11.606], [6.309, 0.128, 5.935], [5.06, 5.32, 7.315], [5.737, 8.649, 12.235], [4.251, 6.605, 11.398], [3.661, 4.392, 9.243], [6.863, 2.955, 7.378], [2.055, 2.389, 6.704], [5.176, 2.202, 9.102], [4.652, 8.962, 10.073], [10.346, 6.828, 7.562], [1.585, 2.335, 8.262], [8.13, 5.674, 8.656], [8.959, 6.31, 15.263], [7.626, 0.931, 11.13], [3.822, 0.521, 12.918], [6.619, 6.899, 5.753], [9.397, 7.402, 16.605], [10.512, 1.026, 9.731], [6.572, 7.02, 10.269], [3.594, 10.123, 8.176], [2.75, 7.057, 5.916], [8.503, 5.261, 11.118], [6.174, 4.409, 10.27], [7.655, 1.516, 9.591], [6.418, 1.572, 5.176], [9.166, 7.465, 5.321], [7.409, 4.828, 18.161], [3.431, 10.082, 6.569], [10.021, 4.987, 5.81], [7.791, 7.989, 6.035], [2.642, 0.963, 6.205], [6.151, 4.342, 5.201], [6.517, 0.387, 7.52], [5.267, 7.759, 10.945], [0.26, 9.438, 11.266], [3.184, 9.491, 9.587], [4.926, 1.595, 12.485], [9.66, 3.036, 7.731], [7.277, 5.586, 10.037], [9.029, 7.041, 8.482], [10.364, 6.546, 5.951], [6.956, 3.012, 5.745], [6.589, 1.735, 8.405], [8.534, 3.008, 5.348], [9.867, 3.431, 6.156], [8.44, 1.881, 12.095], [6.28, 7.957, 13.571], [7.341, 9.453, 5.482], [6.313, 7.021, 23.736], [8.705, 8.77, 21.729], [3.505, 0.02, 23.684], [3.936, 3.098, 18.588], [5.984, 1.771, 21.925], [10.122, 0.017, 22.214], [6.312, 0.021, 23.736], [3.456, 8.772, 21.727], [3.534, 9.496, 14.148], [7.431, 10.018, 19.312], [2.149, 2.354, 18.964], [10.716, 1.714, 19.358], [8.021, 4.62, 16.226], [7.457, 8.77, 23.314], [10.076, 7.063, 20.137], [6.735, 1.478, 19.655], [4.871, 7.021, 22.21], [3.958, 3.1, 16.546], [8.954, 8.7, 19.62], [4.558, 5.114, 18.247], [5.191, 0.129, 20.147], [5.984, 5.27, 21.924], [3.455, 1.772, 21.727], [1.063, 0.017, 23.74], [3.455, 5.274, 21.727], [10.706, 0.832, 17.508], [8.753, 3.521, 23.688], [6.19, 5.439, 19.509], [2.208, 5.268, 23.314], [6.312, 3.522, 23.738], [0.733, 8.769, 21.926], [9.632, 0.716, 14.864], [7.458, 5.27, 23.315], [2.208, 1.768, 23.314], [7.828, 7.832, 16.886], [7.457, 1.769, 23.315], [1.063, 3.518, 23.742], [3.504, 3.52, 23.682], [1.952, 10.01, 15.261], [10.462, 8.276, 15.625], [8.705, 1.772, 21.73], [3.303, 7.098, 18.349], [1.939, 5.769, 18.934], [3.505, 7.021, 23.686], [10.121, 7.018, 22.215], [4.872, 3.521, 22.21], [5.135, 8.399, 17.797], [6.097, 5.127, 15.509], [3.14, 6.694, 16.466], [10.589, 5.436, 19.211], [0.733, 5.268, 21.928], [8.532, 1.86, 18.677], [9.595, 3.288, 15.963], [7.295, 7.35, 19.706], [0.732, 1.769, 21.929], [1.014, 9.544, 16.994], [5.507, 3.461, 20.048], [10.152, -0.086, 20.094], [1.065, 7.018, 23.739], [2.21, 8.767, 23.313], [10.121, 3.518, 22.215], [6.81, 6.485, 13.11], [8.754, 7.021, 23.689], [8.754, 0.019, 23.687], [5.43, 1.762, 18.136], [5.801, 8.779, 19.62], [4.872, 0.022, 22.211], [8.866, 1.499, 16.582], [5.983, 8.771, 21.924], [4.77, -0.082, 15.574], [8.705, 5.272, 21.729], [4.758, 7.014, 20.023], [7.361, 8.806, 14.373], [8.006, 4.216, 13.895], [5.512, 1.726, 15.984], [8.813, 5.947, 13.345], [2.135, 7.112, 11.368], [4.155, 5.109, 15.876], [5.476, 2.309, 13.862], [10.358, 4.63, 12.636], [0.727, 1.107, 12.426], [6.362, 9.002, 16.181], [10.717, 9.572, 13.772], [7.152, 0.297, 16.497], [5.727, 4.506, 13.23], [10.272, 3.587, 19.983], [9.744, 2.548, 13.579], [2.16, 8.506, 13.084], [2.294, 8.798, 18.219], [3.822, 4.881, 14.011], [4.995, 7.979, 14.614], [7.212, 2.739, 16.149], [9.796, 5.992, 17.46], [9.952, 8.532, 17.886]]}, "run_times": ["melt and quench of 2 cells with the learned potential PET-MAD, 64 runs (166 atoms): 2,063 to 6,118 s each on 4 vCPUs (AMD EPYC, Intel Xeon).", "r²SCAN relaxation, 128 runs (166 atoms): 125 to 1,102 s each on 16 vCPUs (AMD EPYC, Intel Xeon).", "HSE06 single point, 4 runs (166 atoms): 423 to 1,475 s each on 16 vCPUs (AMD EPYC, Intel Xeon)."]}